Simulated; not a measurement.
{"title": "First ligand exchange, on amorphous Si₃N₄ with 4.3 NH₂ and 4.3 NH per nm²: InMe₃ binds at N–H and loses Me as CH₄", "sort": "first ligand exchange", "process": "Steps of this sort occur in a precursor's half-cycle of atomic layer deposition. These molecules and this surface are one of many combinations that were calculated for comparison, and need not be a working process.", "equation": "N–H* + InMe₃ → N–InMe₂* + CH₄", "notation": "A star marks what is bound to the surface. Me is methyl.", "surface": "amorphous Si₃N₄ with 4.3 NH₂ and 4.3 NH per nm²", "molecules": ["InMe₃, trimethylindium (TMIn)", "CH₄, methane"], "series": [{"series": "on several surfaces: InMe₃ binds at X–H and loses Me as CH₄", "what_changes": "the surface", "here": "amorphous Si₃N₄ with 4.3 NH₂ and 4.3 NH per nm²"}, {"series": "on amorphous Si₃N₄ with 4.3 NH₂ and 4.3 NH per nm²: MMe₃ binds at N–H and loses Me as CH₄", "what_changes": "the central atom M", "here": "In"}], "method": {"slab": "The slab was cut from a glass that learned NEP potentials quenched from the melt, and that r²SCAN+rVV10 relaxed to zero stress. Its lower part is held, and the cut bonds there are capped with H. The learned PET-MAD-S 1.6 annealed both the glass and the slab's top, and r²SCAN+rVV10 then chose among several forms. This is one patch of 1.2 nm² of one glass, whose sites differ from each other and from other patches'. Its top has tetrahedra that share an edge, which may be unusually reactive. For this record DFT relaxed all but the 39 held atoms of the slab's 105 (Si₃₁N₄₆H₂₈), in a periodic cell of 10.73 by 10.87 Å at 87° (1.16 nm²) that is 25 Å high. Any DFT that went into making the slab beforehand, as for its lattice constants, was done in our DFT code, another plane-wave PAW code.", "dft": "Plane-wave PAW DFT in VASP 6.6.1, with a cutoff of 500 eV, the Γ point alone, Gaussian smearing of 0.01 eV and a dipole correction. Each gas is one molecule in a box, at the same cutoff. The PAW datasets are VASP's C_GW_new, H_GW, In_d, N_GW_new and Si, whose projectors are applied in real space on slabs. Structures were converged on r²SCAN+rVV10's own forces, to 0.03 eV/Å unless a doubt says otherwise, by our optimiser, in which a learned potential only chooses the next point. Each energy is then a single point from a fresh start, with its total moment held at a whole number. Where a closed shell on a slab had orbitals that polarise easily, or a narrow gap, a start with opposed moments was tried too, and a triplet if that won, if the gap was narrow or, in r²SCAN+rVV10, if one atom had filled and empty levels close together. A molecule with a small gap was tried at other total moments. Other methods began from r²SCAN+rVV10's moments, and on a slab kept an open shell's total. The lowest state is given, and that search can miss a lower one. The values in HSE06-D3(BJ), rev-vdW-DF2 and RPBE are such single points on r²SCAN+rVV10's structures, and not those methods' own minima or saddles. RPBE has no dispersion term, so can put a state that dispersion binds, as it does a large adsorbed molecule, far too high. Short launches in RPBE start each run, seed its spins, and print the charges of r²SCAN+rVV10's orbitals, which they then hold still. Their energies and forces, of which VASP can warn, aren't used.", "search": "Paths were searched with the potential PET-MAD (PET-MAD-S 1.6, learned from r²SCAN without spin), with D3(BJ) added. From 24 choices of reacting atoms it relaxed 224 poses with the bonds half made, tried to climb from 32 of them to saddles, and drove the bonds from 20 other starts, and found 48 paths, repeats included. The choices were of these sorts: at an NH₂ bonded to one Si, with that group's own hydrogen; at an NH bonded to two Si, with that group's own hydrogen; at an NH₂ bonded to one Si, with the proton of a neighbour, an NH₂ bonded to one Si; at an NH₂ bonded to one Si, with the proton of a neighbour, an NH bonded to two Si; at an NH bonded to two Si, with that group's own hydrogen, from a start that also touches an NH₂ bonded to one Si; at an NH₂ bonded to one Si, with that group's own hydrogen, from a start that also touches an NH bonded to two Si; at an NH₂ bonded to one Si, with that group's own hydrogen, from a start that also touches an NH₂ bonded to one Si. A second learned potential made 190 further searches for saddles and relaxed 200 poses of the adsorbed gas. 8 of the lowest paths were then tried in DFT. The record gives one that runs downhill from the gas if there is one, and otherwise the lowest, preferring those without side reactions. Each saddle has a negative curvature in DFT, and was followed down on both sides. A lower path, or another reaction altogether, may exist. Any barrier between the gas and the path's start wasn't searched for in DFT.", "zero_point_terms": "They are harmonic, from the vibrations of 17 atoms at and around the reacting bonds, with all the others held. Each is for r²SCAN+rVV10's own states, and needn't suit a method whose value is between others. DFT's are from central differences of 0.03 Å, which soften the turning of an X–H, so that a free H₂'s or HF's reads up to about 200i cm⁻¹. "}, "known_errors": ["This sort of step missed our check against measurements. Against 4 measured apparent activation energies, of silanes with silica's OH and of water with Al–CH₃, with zero-point terms added, r²SCAN+rVV10 was off by 0.27 eV on average (31% of their mean size), and too low in 2. On the same structures the error was 0.26 eV (30%) in HSE06-D3(BJ), 0.28 eV (33%) in rev-vdW-DF2, 0.48 eV (56%) in RPBE. Of 5 differences over 0.3 eV between those cases, r²SCAN+rVV10 had the right sign in 3, and was off by 0.45 eV (55%) on average. One reference was measured in supercritical CO₂, and one is our slope through two measured rates. No barrier of a metal precursor, or on a nitride, was checked. As a rough test of energies, one molecule's ligand exchanges in r²SCAN+rVV10 released this share of a whole cycle's measured heat, which includes the film's condensation: 72% for Al₂O₃. These checks, and any counts of repeated searches, are from calculations in our DFT code, another code. On our DFT code's structures for 81 cases, VASP's barriers and energies differed from that code's by a mean 0.016 eV in r²SCAN+rVV10 (1.4% of their mean size), by 0.009 eV or less in HSE06-D3(BJ) and RPBE (under 1%), and by 0.031 eV in rev-vdW-DF2 (3%). In the 38 quickest of 64 cases that were repeated whole, r²SCAN+rVV10's values differed by a median 0.013 eV (1%). But three of those searches ended with another path or site, and had values up to fourfold, or 1.5 eV, apart.", "In 97 random steps of this kind, searched with one potential, a second search with twice the tries found a path more than 0.1 eV lower, or one with no barrier, in 16, where barriers averaged 0.9 eV. Three slower ones hadn't ended, and neither search can find a mechanism that wasn't among its routes.", "In our DFT code, a finer k-mesh moved barriers and reaction energies by under 0.01 eV on average (under 1%), and by 0.17 eV at most.", "Energies are electronic ones, extrapolated to no smearing, with no zero-point, thermal or entropy terms and no spin–orbit coupling. They hold for this slab and coverage, and the slab's size wasn't varied for this case."], "reacting_bonds": {"site_and_mechanism": "at an NH bonded to two Si, with that group's own hydrogen", "bonds_to_form": ["H90–C111", "In106–N72"], "bonds_to_break": ["N72–H90", "In106–C111"]}, "outcome": "One saddle was found on the path.", "values": [{"quantity": "barrier", "definition": "The energy of the saddle less that of the adsorbed complex. The path itself starts 0.10 eV above the latter, and no barrier between those two was calculated.", "eV": {"r²SCAN+rVV10": 1.15, "HSE06-D3(BJ)": 1.25, "rev-vdW-DF2": 1.09, "RPBE": 1.01}, "agreement": "The slab's 3 methods with dispersion span 0.16 eV, or 14% of r²SCAN+rVV10's value.", "zero_point_term_to_add_eV": {"r²SCAN+rVV10": -0.14}}, {"quantity": "saddle's energy from the gas", "definition": "The energy of the saddle less that of the reactants apart. It's negative where the saddle lies below the gas's level.", "eV": {"r²SCAN+rVV10": -0.12, "HSE06-D3(BJ)": -0.15, "rev-vdW-DF2": -0.01, "RPBE": 1.05}, "agreement": "The slab's 3 methods with dispersion agree on the sign, and span 0.14 eV, or 117% of r²SCAN+rVV10's value. RPBE, without dispersion, has the opposite sign to r²SCAN+rVV10.", "zero_point_term_to_add_eV": {"r²SCAN+rVV10": -0.09}}, {"quantity": "reverse barrier", "definition": "The energy of the saddle less that of the path's end.", "eV": {"r²SCAN+rVV10": 1.62, "HSE06-D3(BJ)": 1.66, "rev-vdW-DF2": 1.61, "RPBE": 1.7}, "agreement": "The slab's 3 methods with dispersion span 0.05 eV, or 3% of r²SCAN+rVV10's value.", "zero_point_term_to_add_eV": {"r²SCAN+rVV10": -0.11}}, {"quantity": "largest rise", "definition": "Each method's own largest rise from one state to a later one, between the reactants and the products, among the states that it calculated. In r²SCAN+rVV10 it's from the adsorbed complex to the saddle.", "eV": {"r²SCAN+rVV10": 1.15, "HSE06-D3(BJ)": 1.25, "rev-vdW-DF2": 1.09, "RPBE": 1.05}, "agreement": "The slab's 3 methods with dispersion span 0.16 eV, or 14% of r²SCAN+rVV10's value.", "zero_point_term_to_add_eV": {"r²SCAN+rVV10": -0.14}}, {"quantity": "adsorption energy", "definition": "The energy of the adsorbed complex less that of the reactants apart. It's negative where the gas binds, before it reacts. Only places near the reacting sites were searched.", "eV": {"r²SCAN+rVV10": -1.27, "HSE06-D3(BJ)": -1.4, "rev-vdW-DF2": -1.09, "RPBE": 0.04}, "agreement": "The slab's 3 methods with dispersion agree on the sign, and span 0.31 eV, or 24% of r²SCAN+rVV10's value. RPBE, without dispersion, has the opposite sign to r²SCAN+rVV10.", "zero_point_term_to_add_eV": {"r²SCAN+rVV10": 0.05}}, {"quantity": "reaction energy", "definition": "The energy of the products apart less that of the reactants apart. It's negative where the step releases energy. The surface after was relaxed from this path's end, and may not be in its lowest form.", "eV": {"r²SCAN+rVV10": -1.52, "HSE06-D3(BJ)": -1.58, "rev-vdW-DF2": -1.42, "RPBE": -0.77}, "agreement": "The slab's 3 methods with dispersion agree on the sign, and span 0.16 eV, or 11% of r²SCAN+rVV10's value. RPBE, without dispersion, has the same sign as r²SCAN+rVV10.", "zero_point_term_to_add_eV": {"r²SCAN+rVV10": 0.01}}, {"quantity": "reaction energy to the lowest product found", "definition": "The same equation's energy, to the lowest product of a separate search over sites and conformers, which a learned potential proposed and DFT relaxed. No path to that product was calculated. This case's series take this value. Its route or site, before it relaxed: at an NH bonded to two Si, with that group's own hydrogen, from a start that also touches an NH₂ bonded to one Si. In it N67 is bonded to Si60, Si52 and In106; N100 is bonded to H102, H101, Si64 and In106; In106 is bonded to N67, C107, C115 and N100.", "eV": {"r²SCAN+rVV10": -1.76, "HSE06-D3(BJ)": -1.83, "rev-vdW-DF2": -1.64, "RPBE": -0.83}, "agreement": "The slab's 3 methods with dispersion agree on the sign, and span 0.19 eV, or 11% of r²SCAN+rVV10's value. RPBE, without dispersion, has the same sign as r²SCAN+rVV10."}, {"quantity": "reaction energy before anything leaves", "definition": "The energy of the path's end less that of the reactants apart.", "eV": {"r²SCAN+rVV10": -1.74, "HSE06-D3(BJ)": -1.8, "rev-vdW-DF2": -1.61, "RPBE": -0.65}, "agreement": "The slab's 3 methods with dispersion agree on the sign, and span 0.19 eV, or 11% of r²SCAN+rVV10's value. RPBE, without dispersion, has the same sign as r²SCAN+rVV10.", "zero_point_term_to_add_eV": {"r²SCAN+rVV10": 0.02}}, {"quantity": "desorption energy of what leaves", "definition": "The energy of the products apart less that of the path's end. It includes the surface's relaxation afterwards, and no barrier to it was searched for.", "eV": {"r²SCAN+rVV10": 0.22, "HSE06-D3(BJ)": 0.23, "rev-vdW-DF2": 0.19, "RPBE": -0.12}, "agreement": "The slab's 3 methods with dispersion agree on the sign, and span 0.04 eV, or 18% of r²SCAN+rVV10's value. RPBE, without dispersion, has the opposite sign to r²SCAN+rVV10.", "zero_point_term_to_add_eV": {"r²SCAN+rVV10": -0.02}}], "rate_constants": {"about": "log₁₀ of rates in s⁻¹ over one saddle at one site, by harmonic transition-state theory. Each takes its method's energies, and r²SCAN+rVV10's quantum vibrations of the atoms that the zero-point terms cover, with those under 50 cm⁻¹ raised to that. The spread is that of the methods with dispersion. It isn't the whole error, since tunnelling, other paths, anharmonic motion and the other atoms' entropy are left out. None is given where a barrier is too low for the theory, or from a molecule that the method binds by under 3kT. They haven't been checked against measurements, and aren't rates of growth or etching.", "tables": [{"of": "From the gas over the saddle. It's for a free site and an ideal gas at 1 Torr, and holds while adsorbed molecules mostly desorb again. None is given where they would mostly fill the site.", "rates": [{"celsius": 200, "log10_per_second": {"r²SCAN+rVV10": 2.1, "HSE06-D3(BJ)": null, "rev-vdW-DF2": 0.9, "RPBE": -10.4}}, {"celsius": 300, "log10_per_second": {"r²SCAN+rVV10": 1.8, "HSE06-D3(BJ)": 2.0, "rev-vdW-DF2": 0.8, "RPBE": -8.5}, "spread_in_decades": 1.2}, {"celsius": 400, "log10_per_second": {"r²SCAN+rVV10": 1.6, "HSE06-D3(BJ)": 1.8, "rev-vdW-DF2": 0.8, "RPBE": -7.2}, "spread_in_decades": 1.0}]}, {"of": "From the adsorbed complex over the saddle. The molecule can desorb instead, so this doesn't rank gases by how readily they react.", "rates": [{"celsius": 100, "log10_per_second": {"r²SCAN+rVV10": -0.8, "HSE06-D3(BJ)": -2.2, "rev-vdW-DF2": 0.1, "RPBE": null}, "spread_in_decades": 2.3}, {"celsius": 200, "log10_per_second": {"r²SCAN+rVV10": 2.2, "HSE06-D3(BJ)": 1.1, "rev-vdW-DF2": 2.9, "RPBE": null}, "spread_in_decades": 1.8}, {"celsius": 300, "log10_per_second": {"r²SCAN+rVV10": 4.1, "HSE06-D3(BJ)": 3.2, "rev-vdW-DF2": 4.7, "RPBE": null}, "spread_in_decades": 1.5}, {"celsius": 400, "log10_per_second": {"r²SCAN+rVV10": 5.5, "HSE06-D3(BJ)": 4.7, "rev-vdW-DF2": 6.0, "RPBE": null}, "spread_in_decades": 1.3}]}, {"of": "Backwards from the path's end over the saddle. The molecule can desorb instead, so this doesn't rank gases by how readily they react.", "rates": [{"celsius": 100, "log10_per_second": {"r²SCAN+rVV10": -9.6, "HSE06-D3(BJ)": -10.1, "rev-vdW-DF2": -9.4, "RPBE": null}, "spread_in_decades": 0.7}, {"celsius": 200, "log10_per_second": {"r²SCAN+rVV10": -5.4, "HSE06-D3(BJ)": -5.8, "rev-vdW-DF2": -5.2, "RPBE": null}, "spread_in_decades": 0.6}, {"celsius": 300, "log10_per_second": {"r²SCAN+rVV10": -2.6, "HSE06-D3(BJ)": -3.0, "rev-vdW-DF2": -2.5, "RPBE": null}, "spread_in_decades": 0.5}, {"celsius": 400, "log10_per_second": {"r²SCAN+rVV10": -0.7, "HSE06-D3(BJ)": -1.0, "rev-vdW-DF2": -0.6, "RPBE": null}, "spread_in_decades": 0.4}]}]}, "notes": ["HSE06-D3(BJ)'s exact exchange is on VASP's coarser grid (PRECFOCK = Fast). "], "states": {"about": "All of these are r²SCAN+rVV10's, unless a key names another method. An atom's number is its place in the cell, and a bonded neighbour is any atom within about 1.3 times the sum of the covalent radii, which at a saddle can be a mere contact. Energies count from the surface before the step, with any arriving gas far away. An imaginary wavenumber is from DFT's curvature along a direction that the optimiser's model gave, so its size is roughly a lower limit. Stiff vibrations are the harmonic ones above 1300 cm⁻¹, of the atoms around the reacting bonds alone. A slab's gap and edges are those of the whole thin slab at its k-points, surface states and underside included, so they aren't the material's own. Where a molecule has no bound empty level, its LUMO is a state of its box. The dipole is the whole cell's, and is positive where its positive end is on top. Bader's charges are left out where their basins were doubtful, and on a slab with covalent bonds between like atoms, where their signs can mislead. Hirshfeld's are on another scale, and are usually several times smaller. ", "in_order": [{"state": "the surface before the step", "is": "a minimum", "lengths_Å": {"N72–H90": 1.01}, "stiff_vibrations_per_cm": [3559], "bonded_neighbours_Å": {"N72": "H90 1.01, Si69 1.74, Si59 1.75", "H90": "N72 1.01"}, "hirshfeld_charges_e": {"N72": -0.34, "H90": 0.1}, "gap_eV": {"r²SCAN+rVV10": 3.74, "HSE06-D3(BJ)": 4.34}, "band_edges_from_the_vacuum_eV": {"r²SCAN+rVV10": {"highest_filled": -4.51, "lowest_empty": -0.78}, "HSE06-D3(BJ)": {"highest_filled": -5.17, "lowest_empty": -0.83}}, "dipole_e_Å": 0.49}, {"state": "the arriving gas", "is": "a molecule of InC₃H₉", "lengths_Å": {"In106–C111": 2.17}, "bonded_neighbours_Å": {"In106": "C107 2.17, C111 2.17, C115 2.17", "C111": "H112 1.09, H113 1.09, H114 1.09, In106 2.17"}, "hirshfeld_charges_e": {"In106": 0.57, "C111": -0.26}, "homo_lumo_gap_eV": {"r²SCAN+rVV10": 4.72, "HSE06-D3(BJ)": 5.37}}, {"state": "the adsorbed complex", "is": "a minimum off the path, the lowest that was found with the gas whole, which may lie at another site", "energy_eV": -1.27, "lengths_Å": {"In106–C111": 2.19, "In106–N97": 2.38, "In106–H99": 2.71}, "bonded_neighbours_Å": {"N97": "H99 1.02, H98 1.02, Si63 1.79, In106 2.38", "H99": "N97 1.02", "In106": "C115 2.19, C111 2.19, C107 2.20, N97 2.38", "C111": "H114 1.09, H113 1.09, H112 1.10, In106 2.19"}, "hirshfeld_charges_e": {"N97": -0.25, "H99": 0.11, "In106": 0.47, "C111": -0.27}, "gap_eV": {"r²SCAN+rVV10": 3.89, "HSE06-D3(BJ)": 4.66}, "dipole_e_Å": 0.01, "other_bonds_since_the_reactants": "N97–In106 formed"}, {"state": "the path's start", "is": "a minimum", "energy_eV": -1.17, "lengths_Å": {"H90–C111": 2.8, "In106–N72": 2.39, "N72–H90": 1.02, "In106–C111": 2.21}}, {"state": "the saddle", "is": "a saddle", "energy_eV": -0.12, "lengths_Å": {"H90–C111": 1.52, "In106–N72": 2.28, "N72–H90": 1.24, "In106–C111": 2.57}, "angles_deg": {"N72–H90–C111": 165, "In106–C111–H90": 56, "H90–N72–In106": 67, "C111–In106–N72": 68}, "imaginary_wavenumber_per_cm": 1257, "bonded_neighbours_Å": {"N72": "H90 1.24, Si69 1.75, Si59 1.76, In106 2.28", "H90": "N72 1.24, In106 2.13", "In106": "H90 2.13, C115 2.16, C107 2.16, C111 2.57, N72 2.28", "C111": "H114 1.10, H112 1.10, H113 1.10, In106 2.57"}, "hirshfeld_charges_e": {"N72": -0.34, "H90": 0.04, "In106": 0.53, "C111": -0.26}, "gap_eV": {"r²SCAN+rVV10": 3.48, "HSE06-D3(BJ)": 4.07}, "dipole_e_Å": 0.12}, {"state": "the path's end", "is": "a minimum", "energy_eV": -1.74, "lengths_Å": {"H90–C111": 1.09, "In106–N72": 2.12, "N72–H90": 2.76, "In106–C111": 3.9}, "bonded_neighbours_Å": {"N72": "Si69 1.73, Si59 1.74, In106 2.12", "H90": "C111 1.09", "In106": "N72 2.12, N103 2.47, C115 2.17, C107 2.17", "C111": "H114 1.09, H113 1.09, H112 1.09, H90 1.09"}, "hirshfeld_charges_e": {"N72": -0.42, "H90": 0.03, "In106": 0.51, "C111": -0.16}, "gap_eV": {"r²SCAN+rVV10": 3.63, "HSE06-D3(BJ)": 4.24}, "dipole_e_Å": 0.31, "other_bonds_since_the_reactants": "N103–In106 formed"}, {"state": "the surface after the step", "is": "a minimum", "lengths_Å": {"In106–N72": 2.12}, "bonded_neighbours_Å": {"N72": "Si69 1.73, Si59 1.74, In106 2.12", "In106": "N72 2.12, N103 2.47, C115 2.17, C107 2.17"}, "hirshfeld_charges_e": {"N72": -0.42, "In106": 0.51}, "gap_eV": {"r²SCAN+rVV10": 3.61, "HSE06-D3(BJ)": 4.22}, "band_edges_from_the_vacuum_eV": {"r²SCAN+rVV10": {"highest_filled": -4.73, "lowest_empty": -1.12}, "HSE06-D3(BJ)": {"highest_filled": -5.35, "lowest_empty": -1.12}}, "dipole_e_Å": 0.31, "other_bonds_since_the_reactants": "N103–In106 formed"}, {"state": "the leaving gas", "is": "a molecule of CH₄", "lengths_Å": {"H90–C111": 1.09}, "bonded_neighbours_Å": {"H90": "C111 1.09", "C111": "H114 1.09, H112 1.09, H90 1.09, H113 1.09"}, "hirshfeld_charges_e": {"H90": 0.04, "C111": -0.16}, "homo_lumo_gap_eV": {"r²SCAN+rVV10": 9.67, "HSE06-D3(BJ)": 10.15}}]}, "structures": {"about": "Positions in Å of the reacting groups and the atoms that hold them, with the vacuum along +z. The slab is periodic in its plane, so two bonded atoms may be printed a cell apart. The minima and saddles are r²SCAN+rVV10's.", "the path's start": "Si59 -0.09 8.56 12.39; Si69 2.17 9.36 12.81; N72 0.93 8.65 13.88; H90 1.20 7.72 14.20; N103 1.43 12.36 14.91; In106 0.13 9.16 16.08; C107 -1.40 10.71 15.88; H108 -1.20 11.24 14.95; H109 -1.33 11.42 16.71; H110 -2.42 10.30 15.87; C111 -0.61 7.08 16.24; H112 -1.06 6.74 15.30; H113 -1.37 6.98 17.02; H114 0.21 6.39 16.49; C115 2.06 9.61 16.99; H116 2.80 9.80 16.20; H117 2.02 10.49 17.63; H118 2.43 8.77 17.59", "the saddle": "Si59 -0.09 8.60 12.41; Si69 2.15 9.34 12.83; N72 0.87 8.79 13.88; H90 0.67 8.02 14.83; N103 1.34 12.27 14.88; In106 0.45 9.88 15.84; C107 -1.61 10.49 16.06; H108 -1.79 11.48 15.63; H109 -1.90 10.52 17.11; H110 -2.26 9.77 15.55; C111 0.15 7.34 16.10; H112 -0.61 6.70 15.61; H113 -0.32 7.65 17.05; H114 0.99 6.70 16.39; C115 2.29 9.99 16.98; H116 3.13 10.01 16.28; H117 2.33 10.88 17.60; H118 2.39 9.11 17.62", "the path's end": "Si59 -0.08 8.60 12.46; Si69 2.13 9.34 12.84; N72 0.87 8.80 13.90; H90 -0.67 7.07 15.40; N103 1.34 12.24 14.88; In106 0.54 10.02 15.61; C107 -1.56 10.41 16.02; H108 -1.85 11.40 15.66; H109 -1.77 10.35 17.09; H110 -2.18 9.67 15.50; C111 -1.09 6.53 16.25; H112 -1.86 5.84 15.91; H113 -1.51 7.23 16.97; H114 -0.29 5.96 16.73; C115 2.17 9.77 17.01; H116 3.11 9.77 16.45; H117 2.20 10.57 17.75; H118 2.09 8.82 17.54"}, "run_times": ["search for the step's paths with the learned potential PET-MAD and D3(BJ) (118 atoms): 3,133 s on 16 vCPUs (Intel Xeon).", "first guesses at the step's saddles with the learned potential PET-MAD and D3(BJ) (118 atoms): 381 s on 16 vCPUs (Intel Xeon).", "searches for saddles and their ends with a learned potential, and not DFT, 3 runs (118 atoms): 36 to 231 s each on one shared H100.", "turning groups about their bonds, with no energies: 2 s on 4 vCPUs (Intel Xeon).", "relaxations with a learned potential, and not DFT, 2 runs (113 to 118 atoms): 39 to 42 s each on one shared H100.", "checks of the proposed structures with the learned potential PET-MAD and D3(BJ), 2 runs (118 atoms): 64 to 334 s each on 8 vCPUs (AMD EPYC).", "r²SCAN+rVV10 relaxation in VASP, with the learned potential PET-MAD choosing the steps, 10 runs (105 to 118 atoms): 164 to 383 s each on 32 vCPUs (AMD EPYC, Intel Xeon).", "r²SCAN+rVV10 single point in VASP, after a rough start in RPBE, 13 runs (105 to 118 atoms): 166 to 316 s each on 32 vCPUs (AMD EPYC, Intel Xeon).", "r²SCAN+rVV10 relaxation of a molecule in VASP, with the learned potential PET-MAD choosing the steps, 3 runs (5 to 13 atoms): 105 to 1,842 s each on 8 vCPUs (AMD EPYC, Intel Xeon).", "r²SCAN+rVV10 single point of a molecule in VASP, after a rough start in RPBE, 3 runs (5 to 13 atoms): 104 to 201 s each on 8 vCPUs (AMD EPYC, Intel Xeon).", "r²SCAN+rVV10 search for saddles and their ends in VASP, with the learned potential PET-MAD choosing the steps (118 atoms): 4,965 s on 32 vCPUs (Intel Xeon).", "search for the lowest product with the learned potential PET-MAD and D3(BJ) (118 atoms): 864 s on 16 vCPUs (AMD EPYC).", "rev-vdW-DF2 single point in VASP, after a rough start in RPBE, 6 runs (105 to 118 atoms): 116 to 162 s each on 16 vCPUs (AMD EPYC, Intel Xeon).", "RPBE single point in VASP, after a rough start in RPBE, 6 runs (105 to 118 atoms): 100 to 175 s each on 16 vCPUs (AMD EPYC, Intel Xeon).", "HSE06-D3(BJ) single point in VASP, after a rough start in RPBE, 6 runs (105 to 118 atoms): 177 to 273 s each on 32 vCPUs (AMD EPYC, Intel Xeon).", "rev-vdW-DF2 single point of a molecule in VASP, after a rough start in RPBE, 2 runs (5 to 13 atoms): 72 to 94 s each on 8 vCPUs (Intel Xeon).", "RPBE single point of a molecule in VASP, after a rough start in RPBE, 2 runs (5 to 13 atoms): 21 to 39 s each on 8 vCPUs (AMD EPYC, Intel Xeon).", "HSE06-D3(BJ) single point of a molecule in VASP, after a rough start in RPBE, 2 runs (5 to 13 atoms): 39 to 58 s each on 8 vCPUs (Intel Xeon).", "r²SCAN+rVV10 force constants by finite differences in VASP, 5 runs (105 to 118 atoms): 1,539 to 4,572 s each on 32 vCPUs (AMD EPYC, Intel Xeon).", "r²SCAN+rVV10 force constants by finite differences in VASP, 2 runs (5 to 13 atoms): 1,208 to 3,836 s each on 8 vCPUs (Intel Xeon)."]}